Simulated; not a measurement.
{"formula": "Mg2PN3", "space_group": "Cmc2_1", "property": "pair of antisites", "of": {"defect": "N and P on each other's sites", "charge": 0}, "method": {"name": "r²SCAN supercell, relaxed in a fixed cell", "program": "dft", "known_error": "It wasn't checked against measurement; in seven tests a larger cell changed it by up to 0.34 eV, and may change it by more where the two atoms aren't neighbours or leave their sites."}, "notes": ["Two nearby atoms of unlike elements, from among N and P, were exchanged in a supercell of 96 atoms that repeats every 11.0 Å, and all atoms were relaxed in the fixed cell.", "Only the neutral defect was calculated, though in a crystal with a gap a charged one may cost less.", "An element's sites are numbered in the order in which the structure lists them.", "The remaining notes are on the crystal's structure and ground state.", "The gap in r²SCAN is typically 20 to 30% too narrow, by our tests."], "structure": {"cell": {"a": 9.724, "b": 5.653, "c": 4.707}, "sites": [["Mg", "8b", 0.1633, 0.1662, 0], ["P", "4a", 0, 0.338, 0.4778], ["N", "4a", 0, 0.3901, 0.1233], ["N", "8b", 0.1405, 0.1969, 0.5496]], "relaxed_in": "r²SCAN", "starting_structure": "a calculated one from the Materials Project"}, "values": {"energy_to_exchange_two_nearby_atoms_eV": 9.57}, "ground_state": {"method": "r²SCAN", "program": "dft", "energy_above_hull_meV_per_atom": 0, "magnetic_order": "none"}, "notes_on_the_results": {"notes": ["The cheapest pair is N2–P (1.62 Å), whose exchange takes 9.57 eV.", "The mean distance to the atoms that were nearest to each site goes from 1.62 to 1.80 Å with P on N2's site (1 N) and from 1.65 to 1.58 Å with N on P's site (3 N and 1 P, which end at 1.43 to 1.80 Å).", "The crystal's gap in r²SCAN is 4.30 eV, and the swap leaves 4.0 electrons in it, about 0.3 eV above the valence band, and 2.0 empty states in it, about 3.1 eV above the valence band.", "A learned potential (PET-OMat) gave DFT its first guesses, and found no other low minimum by pushing the atoms around this pair, leaving aside any in which it goes back. Also relaxed: N1–P (1.68 Å), 0.13 eV higher; N1–P (1.69 Å), 0.99 eV higher. The relaxation kept any symmetry that the pair has, which may be all that stops its atoms from going back."]}, "run_times": {"this_property": ["The learned potential PET-OMat, relaxations of a supercell with an antisite pair (96 atoms, 3 defect positions): 65 s on 16 vCPUs (Intel Xeon).", "r²SCAN relaxation in a fixed cell, 4 runs (96 atoms, 9 k-points): from 2.0 min (5 steps) to 4.1 min (9 steps) on 16 vCPUs, summing to 12 min.", "r²SCAN single point, 8 runs (96 atoms): from 42 s (16 k-points) to 2.1 min (9 k-points, spin-polarised) on 16 vCPUs (AMD EPYC), summing to 12 min.", "r²SCAN single point, 2 runs (12 atoms): 3 s (72 k-points) and 4 s (128 k-points) on 4 vCPUs (AMD EPYC).", "Together these used 6.8 vCPU-hours.", "Its runs, timed or not, include those on the perfect crystal."]}}